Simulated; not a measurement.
{"property": "capture of carriers at a defect's level", "host": "wurtzite AlN", "formula": "AlN", "space_group": "P6_3mc", "defect": "Sb on a site of N", "symbol": "Sb_N", "level": "(+3/+2)", "series": ["Capture at the levels of Sb_N in wurtzite AlN", "Capture at the (+3/+2) level of Sb_N in wurtzite AlN, alone and with a neighbouring defect", "Capture at the (+3/+2) level of defects on a site of N in wurtzite AlN", "Capture at the (+3/+2) level of Sb on an anion's site, in several hosts"], "method": "Every value is calculated by DFT, and not measured, in our plane-wave PAW DFT code. Each is under its method's name: the screened hybrid HSE06; DD-r²SCAN, which is r²SCAN with a share of 1/ε∞ = 0.236 of unscreened exact exchange; the middle-range hybrid HISS; or plain r²SCAN, whose gap is too narrow. The cell has 160 sites, on r²SCAN's lattice, with one mean-value k-point and smooth cutoffs centred on 480 eV (HSE06 and HISS) and 510 eV (DD-r²SCAN and r²SCAN). Each charge's start came from a search of many sites, shapes and spins in r²SCAN and HSE06. HSE06 relaxed those starts. To find two states that a downhill path joins, one charge's structure is then given the other charge and relaxed. Each method relaxed both states at those spins, and followed each along the line through the minima, with closed shells kept unpolarised. Lower electronic states were searched for at both minima's structures, and not at the other points. The points take a looser SCF tolerance than the default, which moved a test's energy by under 0.2 meV. Where the carrier leaves its orbital on the defect, the difference of the two curves is extended as a straight line. Levels have Kumagai and Oba's correction (Phys. Rev. B 89, 195205), and count from that method's own band edges. The ions beyond the cell are added, as a second vibration that a point charge displaces, to the relaxation energies, Huang–Rhys factors, light, barriers and cross-sections. Cross-sections follow Alkauskas, Yan and Van de Walle (Phys. Rev. B 90, 075202), on each method's anharmonic curves. All take HSE06's electron–phonon coupling with the bands within 26 meV of the edge, uncorrected for the cell's charge, and a point charge's Sommerfeld factor at HSE06's harmonic mean mass. That analysis is by our own code. There is no spin–orbit coupling, dispersion term, vibrational entropy or narrowing of the gap by vibrations.", "lab_check": {"result": "This kind missed most of the marks that were set before it was compared with measurements. Only its levels passed. The figures are HSE06's, mostly for Si, Ge and GaN, and no gate oxide or silicon nitride was checked.", "levels": "Passed in HSE06 and DD-r²SCAN, and missed in the other two. 55 of 57 were found, and missed by 0.13 eV on average (10% of the gap), and by up to 0.67. DD-r²SCAN's missed by 0.13, HISS's by 0.18 and r²SCAN's by 0.28. Differences within a host missed by 0.14 eV, which is 90% of their mean size, though those over 0.2 eV had the right sign in 93% of pairs. The only three in oxides (Ga₂O₃ and ZnO) were all about 0.4 eV too shallow (34 to 71% of their depth). HSE06's gaps of GaN and AlN are 8% too narrow, and the other hybrids' 5 to 16% too wide. Oxides' gaps may be further off.", "relaxation_energies": "Missed. 20 were too large by 0.17 eV on average (53% of the measured mean), as an offset and not a factor, and the other hybrids' were larger still. In GaN about 0.07 eV of that comes from how the measured ones are defined. Changes within a host were good to 28%, and those over 0.1 eV had the right sign in 96% of pairs. Ten phonon energies were 37% too low, largely as they leave out the ions beyond the cell.", "light": "Missed. All 16 energies were too low, by 0.45 eV on average (17%; DD-r²SCAN's missed by 12% and HISS's by 11%) and by up to 1.3 in ZnO, though changes over 0.2 eV within a host all had the right sign. Ten widths in GaN were within 11% on average, but their order was unreliable.", "cross_sections": "Missed badly. 30 of 44 got a value. The 16 that release under three times their relaxation energy were off by a median factor of 10, and by up to 10⁵. The other 14 were off by a median factor of about 6,000, and by up to 10¹⁰ or more, nearly all too low, as were all 7 at attractive centres.", "barriers": "Missed. The cross-sections' own had a value for only 11, which missed by 0.02 eV on average, or as much as their size. Of the 16 classical barriers on the curves, 8 were under 0.1 eV, and the rest were 0.12 to 2.3 eV. So a high barrier or a small cross-section here doesn't show that the real capture is slow."}, "known_error": "A random sample, of 69 levels of 25 defects, was repeated in HSE06 in a cell about twice as large, at one k-point. In gaps over 2 eV the levels moved by 0.3% of the gap on average, the relaxation energies by 1.5% of their mean and the barriers by 5% of theirs. In narrower gaps those were 1.3%, 7% and 27%, the last mostly in a few cases. Cross-sections typically moved under twofold, but at worst by over 10⁵ (in Ge). By the later, fuller set of those repeats, about one in nine distances between the minima, and one in seven Huang–Rhys factors, moved by 10% or more. Searching 26 crossings in all coordinates changed their barriers by about 20% of their mean, and lowered 5 by over 0.1 eV. In a small cell, VASP's HSE06 repeated 172 sums of the two relaxation energies to 0.3% of their mean in the wider gaps, and to 0.5% in the narrower. In one more it ended in another electronic state, and was 55% higher. A barrier that rests on an extended curve is rough. Searching 47 defects again, with three times the random moves, found a state that was over 0.1 eV lower at 5 of their 154 stable charges (3%), all in oxides.", "definitions": "Q is the mass-weighted distance along the straight line from the higher charge's minimum (x = 0) to the lower's (x = 1). A charge's relaxation energy is its energy at the other's structure above its own minimum. Its phonon energy is from the cell's curvature along Q about that minimum, and its Huang–Rhys factor counts the phonons in its relaxation. A barrier on the curves is the least classical energy at which the two states meet, with the carrier at its band's edge. Tunnelling or a crossing off the line can make a real activation energy far lower, and a repulsive centre's field adds to it. Marcus's is (released − λ)²/4λ, for the mean relaxation energy λ, where the two are within twofold. A capture is inverted if it releases more than the final charge's relaxation energy. Light's energies are vertical ones, between the level and that band's edge. They're given where they lie in the gap and both charges keep the carrier on the defect, and don't show that it glows. A width is at half height, for a Gaussian. It takes one vibration along the line for all those in the cell, and so is narrower than they would give wherever soft and stiff ones both take part. A cross-section is for direct capture by many phonons alone, into one final structure, and is the coefficient over √(3kT/m), with the density-of-states mass. It leaves out capture through excited or hydrogen-like states, other vibrations, Auger capture and light, so a real one can be far larger. The carrier is taken to be in its band, though many oxides trap holes by themselves. A host's atom between the sites, with an empty site beside it, has sometimes just swung aside by about 1 Å, with its bonds whole. A small v is a vacancy.", "notes_with_values_in_HSE06_unless_they_name_another_method": ["Some of these results are doubtful; see the notes after them."], "band_gap_eV": {"HSE06": 5.59, "DD-r²SCAN": 6.65, "HISS": 6.62, "r²SCAN": 4.91}, "level_above_valence_band_eV": {"HSE06": 0.87, "DD-r²SCAN": 1.32, "HISS": 1.21, "r²SCAN": 0.39}, "distance_between_the_minima_u½Å": {"HSE06": 1.49, "DD-r²SCAN": 1.54, "HISS": 1.57, "r²SCAN": 1.42}, "longest_move_of_an_atom_Å": {"HSE06": 0.1, "DD-r²SCAN": 0.1, "HISS": 0.1, "r²SCAN": 0.09}, "part_of_each_relaxation_energy_from_ions_beyond_the_cell_eV": 0.2, "states": [{"charge": 3, "net_spin_μB": 3, "structure_in_HSE06": "One Sb lies 0.33 Å from a 4-fold site of N, with 4 Al at 2.54 to 2.55 Å and 8 N at 2.92 to 3.20 Å. Of the host's other atoms, these have drawn together: Al–Al from 3.07 to 2.55 Å, Al–Al from 3.07 to 2.55 Å, Al–Al from 3.07 to 2.55 Å and Al–N from 3.08 to 1.98 Å. Only an atom's twelve nearest neighbours are counted, and others may be as near as the last.", "relaxation_energy_eV": {"HSE06": 0.64, "DD-r²SCAN": 0.68, "HISS": 0.7, "r²SCAN": 0.59}, "phonon_energy_meV": {"HSE06": 41, "DD-r²SCAN": 41, "HISS": 41, "r²SCAN": 40}, "Huang_Rhys_factor": {"HSE06": 13.0, "DD-r²SCAN": 13.0, "HISS": 14.0, "r²SCAN": 12.0}}, {"charge": 2, "net_spin_μB": 2, "structure_in_HSE06": "One Sb lies on a 4-fold site of N, with 4 Al at 2.43 to 2.56 Å and 3 N at 3.00 to 3.03 Å. Of the host's other atoms, these have drawn together: Al–Al from 3.07 to 2.58 Å and Al–N from 3.08 to 2.05 Å.", "relaxation_energy_eV": {"HSE06": 0.7, "DD-r²SCAN": 0.73, "HISS": 0.76, "r²SCAN": 0.65}, "phonon_energy_meV": {"HSE06": 44, "DD-r²SCAN": 44, "HISS": 44, "r²SCAN": 44}, "Huang_Rhys_factor": {"HSE06": 13.0, "DD-r²SCAN": 14.0, "HISS": 15.0, "r²SCAN": 12.0}}], "electron_capture": {"reaction": "Sb_N(+3) + e⁻ → Sb_N(+2)", "centre": "attractive", "energy_released_eV": {"HSE06": 4.73, "DD-r²SCAN": 5.33, "HISS": 5.41, "r²SCAN": 4.51}, "barrier_rests_on_an_extended_curve_in": "HSE06, DD-r²SCAN, HISS and r²SCAN", "barrier_on_the_curves_eV": {"HSE06": "over 2.5", "DD-r²SCAN": "over 2.5", "HISS": "over 2.5", "r²SCAN": "over 2.5"}, "Marcus's_barrier_eV": {"HSE06": "over 2.5", "DD-r²SCAN": "over 2.5", "HISS": "over 2.5", "r²SCAN": "over 2.5"}, "emitted_light_eV": {"HSE06": 4.03, "DD-r²SCAN": 4.6, "HISS": 4.65, "r²SCAN": 3.86}, "its_width_at_0_K_eV": {"HSE06": 0.5, "DD-r²SCAN": 0.51, "HISS": 0.51, "r²SCAN": 0.49}, "absorbed_light_that_frees_the_carrier_eV": {"HSE06": 5.37, "DD-r²SCAN": 6.01, "HISS": 6.12}, "doubts_on_the_cross_section": "In HSE06 the capture releases over three times its relaxation energy, where one vibration gives far too little, and other routes usually take over. An attractive centre often captures much faster through its hydrogen-like states.", "direct_multiphonon_cross_section_at_300_K_cm²": {"HSE06": "under 1e-24", "DD-r²SCAN": "under 1e-24", "HISS": "under 1e-24", "r²SCAN": "under 1e-24"}, "in_HSE06": {"coupling_eV_per_u½Å": 0.0054, "coupling_taken_at": "Sb_N(+2)", "Sommerfeld_factor_at_300_K": 33.0}}, "hole_capture": {"reaction": "Sb_N(+2) + h⁺ → Sb_N(+3)", "centre": "repulsive", "energy_released_eV": {"HSE06": 0.87, "DD-r²SCAN": 1.32, "HISS": 1.21, "r²SCAN": 0.39}, "barrier_on_the_curves_eV": {"HSE06": 0.02, "r²SCAN": 0.02}, "Marcus's_barrier_eV": {"HSE06": 0.01, "DD-r²SCAN": 0.13, "HISS": 0.08, "r²SCAN": 0.02}, "emitted_light_eV": {"HSE06": 0.22, "DD-r²SCAN": 0.64, "HISS": 0.5}, "its_width_at_0_K_eV": {"DD-r²SCAN": 0.48}, "absorbed_light_that_frees_the_carrier_eV": {"HSE06": 1.56, "DD-r²SCAN": 2.05, "HISS": 1.97, "r²SCAN": 1.04}, "doubts_on_the_cross_section": "The coupling along the line is very weak, as it is where symmetry forbids it, so other vibrations, or a band just past the edge, may carry the capture. A point charge overstates the repulsion of so heavy or weakly screened a carrier.", "direct_multiphonon_cross_section_at_300_K_cm²": {"HSE06": 1.6e-22, "DD-r²SCAN": 1.1e-23, "HISS": 3.8e-23, "r²SCAN": 1.2e-22}, "its_range_among_the_hybrids_in_decades": 1.2, "in_HSE06": {"coupling_eV_per_u½Å": 0.0028, "coupling_taken_at": "Sb_N(+3)", "Sommerfeld_factor_at_300_K": 4.3e-06, "coefficient_at_300_K_cm³_per_s": 1.5e-15, "cross_section_cm²": {"150 K": 3.6e-24, "450 K": 9.5e-22}, "its_activation_energy_near_300_K_eV": 0.12}}, "agreement_between_methods": {"the_level_lies": {"in the gap's lower half": "HSE06, DD-r²SCAN, HISS and r²SCAN"}, "the_lower_barrier_on_the_curves_is": {"the hole's": "HSE06, DD-r²SCAN, HISS and r²SCAN"}, "the_electron's_capture_is": {"inverted": "HSE06, DD-r²SCAN, HISS and r²SCAN"}, "the_hole's_capture_is": {"inverted": "HSE06, DD-r²SCAN and HISS", "not inverted": "r²SCAN"}, "range_of_λ_among_the_hybrids_as_percent_of_its_mean": 9}, "atoms_in_HSE06": {"orbital_that_takes_the_carrier": "By Löwdin's projections at x = 0.5 and one k-point, which can make like atoms differ, it has 48% on Sb1 (mostly p), 6% on Al3 (mostly p), 6% on N1 (mostly p), 6% on N2 (mostly p) and 5% on N4 (mostly p), and 4% on the half of the atoms that is furthest from the defect.", "bonds_and_near_distances_that_change_most_Å_from_+3_to_+2": ["Al3–Sb1 2.554 → 2.435", "Al2–Sb1 2.553 → 2.476", "Al4–Sb1 2.554 → 2.480", "Al1–N6 1.983 → 2.047", "N1–Al5 1.911 → 1.869", "Al3–N5 1.823 → 1.863"], "columns": "atom | place at x = 0, in Å from the defect's middle | move to x = 1, in Å | moments at x = 0 and 1, in μB | Bader charges likewise", "nearest_atoms": ["Sb1 | 0.00 0.00 0.00 | 0.00 0.00 0.09 | 1.27 0.85 | -0.46 -1.01", "Al1 | 0.01 0.01 -2.54 | 0.00 -0.03 0.07 | 0.06 0.07 | 2.47 2.46", "Al2 | 1.98 1.16 1.12 | -0.05 0.03 -0.03 | 0.11 0.09 | 2.42 2.42", "Al3 | 0.01 -2.29 1.13 | 0.00 0.06 -0.08 | 0.11 0.04 | 2.42 2.42", "Al4 | -1.97 1.17 1.13 | 0.05 0.03 -0.03 | 0.11 0.09 | 2.42 2.42", "N1 | -1.57 -2.73 0.32 | -0.03 -0.06 0.00 | 0.07 0.01 | -2.45 -2.48", "N2 | 1.58 -2.73 0.31 | 0.02 -0.05 0.00 | 0.07 0.01 | -2.45 -2.48", "N3 | -1.58 2.76 0.32 | -0.03 0.06 0.00 | 0.07 0.02 | -2.45 -2.48", "N4 | 1.59 2.76 0.32 | 0.03 0.07 0.00 | 0.07 0.01 | -2.45 -2.48", "N5 | 0.01 -1.81 2.89 | 0.00 -0.01 -0.02 | 0.05 0.04 | -2.46 -2.47", "N6 | 0.01 0.01 -4.52 | 0.00 -0.01 0.01 | 0.00 0.00 | -2.52 -2.52", "Al5 | -1.59 -4.55 0.91 | 0.00 -0.01 0.00 | 0.01 0.00 | 2.48 2.48"]}, "curves_in_HSE06": {"columns": "x | Q in u½Å | the cell's energy in eV above its own minimum, of Sb_N(+3) | of Sb_N(+2). Brackets mark a point that the curve leaves out, as one charge's electrons are changing their state there or before it, and a dash one that wasn't obtained.", "points": ["-2.47 | -3.68 | 2.594 | –", "-1.80 | -2.68 | 1.396 | –", "-1.17 | -1.75 | 0.597 | –", "-0.56 | -0.84 | 0.139 | (1.054)", "0.00 | 0.00 | 0.000 | 0.499", "0.25 | 0.37 | 0.028 | 0.283", "0.50 | 0.74 | 0.111 | 0.126", "0.75 | 1.12 | 0.250 | 0.032", "1.00 | 1.49 | 0.444 | 0.000", "1.52 | 2.27 | 1.033 | 0.143", "2.07 | 3.09 | 1.907 | 0.603", "2.63 | 3.92 | (3.043) | 1.402", "3.21 | 4.79 | (4.374) | 2.601"]}, "host_crystal": {"primitive_cell_Å": ["3.1071 0.0000 0.0000", "-1.5536 2.6908 0.0000", "0.0000 0.0000 4.9789"], "supercell_matrix": [[-4, 0, 0], [1, -2, 2], [2, 5, 0]], "nearest_image_Å": 12.4, "means_over_directions_in_r²SCAN": {"optical_permittivity": 4.24, "static_permittivity": 8.23, "mean_longitudinal_optical_phonon_meV": 113}, "masses_of_one_band_and_valley_in_HSE06": {"electron": {"density_of_states": 0.3, "harmonic_mean": 0.3}, "hole": {"density_of_states": 1.6, "harmonic_mean": 0.64}}}, "notes_on_the_results": {"notes_with_values_in_HSE06_unless_they_name_another_method": ["In the search for starts Sb_N(+3) had another spin within 0.1 eV, so its spin is undecided.", "In the search for starts Sb_N(+2) had another spin within 0.1 eV, so its spin is undecided."]}, "run_times": ["HSE06 relaxation and search for lower electronic states in our DFT code, 3 runs (160 atoms): 16 to 28 s each on one H100.", "HSE06 in our DFT code: both charges' relaxations, the points of both curves, and the searches for lower electronic states (160 atoms): 131 s on one H100.", "HSE06 relaxation of the perfect supercell, and band edges in the primitive cell, in our DFT code (160 atoms): 16 s on one H200.", "HSE06 electron–phonon couplings with the band edges in our DFT code (160 atoms): 94 s on one H100.", "DD-r²SCAN in our DFT code: both charges' relaxations, the points of both curves, and the searches for lower electronic states (160 atoms): 219 s on one H100.", "DD-r²SCAN relaxation of the perfect supercell, and band edges in the primitive cell, in our DFT code (160 atoms): 17 s on one H200.", "HISS in our DFT code: both charges' relaxations, the points of both curves, and the searches for lower electronic states (160 atoms): 202 s on one H100.", "HISS relaxation of the perfect supercell, and band edges in the primitive cell, in our DFT code (160 atoms): 34 s on one H200.", "r²SCAN in our DFT code: both charges' relaxations, the points of both curves, and the searches for lower electronic states (160 atoms): 645 s on 32 vCPUs (AMD EPYC 9755).", "r²SCAN relaxation of the perfect supercell, and band edges in the primitive cell, in our DFT code (160 atoms): 12 s on one H200."]}